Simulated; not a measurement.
{"formula": "K3Pr2DyS6", "space_group": "C2/m", "property": "orbital make-up of the electronic states", "method": {"name": "r²SCAN+rVV10, with Löwdin's projections of the states", "program": "our DFT code", "known_error": "In our tests on 61 crystals, our DFT code and VASP agreed within 0.05 eV on a centre and 1 point on a share nine times in ten, but another choice of orbitals often changes a share by 10 to 60% of itself, and typically moves a centre by 0.1 eV, or by 0.3 for an early metal's d and 0.7 for a metal's p."}, "notes": ["Our DFT code projects the states on free atoms' orbitals, made orthogonal by Löwdin's method, and our own script averages over energy, so counts and shares are approximate.", "A shell's centre is the mean energy of the middle 80% of its filled states, over all its element's atoms, and its marks are the means around their 10% and 90% points. Its count includes its share of the bonds, so a formally empty shell has one too.", "Energies are from the valence-band top, and states are counted down to −17 eV. A shell may have gaps between its marks, so its centre is a mean and needn't be a level. Weight in a distant band can pull a mark far out, and the centre too.", "The shares of the highest filled and the lowest empty state are means over any states that are degenerate with them. Those within 0.3 eV can differ, since a flatter band nearby can outweigh that state.", "The rest of the states lies in shells that aren't named, such as most elements' outer s, or in no orbital, as between the atoms. Most metals' empty p shells aren't projected on, so their neighbours' counts and shares take in part of that weight.", "The d shells of Pr and Dy are wide enough to take in part of the neighbours' states, so their weight in the filled states can be too high.", "The remaining notes are on the crystal's structure and ground state.", "Pr and Dy are calculated as trivalent, with their 4f electrons held in the core, so those moments and levels are left out. Their PAW files are pslibrary's, regenerated with an added f projector that was set by agreement with VASP.", "The gap in r²SCAN+rVV10 is usually too narrow, but the 4f levels that are left out, above all Pr's and Tb's, can really lie inside a wide gap, and make the real one narrower still."], "structure": {"cell": {"a": 7.178, "b": 12.432, "c": 7.668, "beta": 108.2}, "sites": [["K", "2a", 0, 0, 0], ["K", "4g", 0, 0.3321, 0], ["Pr", "4h", 0, 0.1665, 0.5], ["Dy", "2d", 0, 0.5, 0.5], ["S", "4i", 0.2475, 0, 0.7096], ["S", "8j", 0.2311, 0.3387, 0.7095]], "relaxed_in": "r²SCAN+rVV10", "starting_structure": "a calculated one from the Alexandria database"}, "values": {"filled_shells": {"K 3p": {"electrons_per_atom": 6.0, "centre_eV": -12.6, "lower_mark_eV": -12.8, "upper_mark_eV": -12.3}, "Pr 5d": {"electrons_per_atom": 1.8, "centre_eV": null, "lower_mark_eV": null, "upper_mark_eV": -1.0}, "Dy 5d": {"electrons_per_atom": 1.8, "centre_eV": null, "lower_mark_eV": null, "upper_mark_eV": -1.1}, "S 3p": {"electrons_per_atom": 4.9, "centre_eV": -1.28, "lower_mark_eV": -2.3, "upper_mark_eV": -0.4}}, "shares_within_0.3_eV_of_the_valence_band_top_percent": {"S 3p": 96, "Pr 5d": 1, "the rest": 3}, "shares_within_0.3_eV_of_the_conduction_band_bottom_percent": {"Pr 5d": 57, "Dy 5d": 18, "S 3p": 9, "the rest": 15}, "shares_of_the_highest_filled_state_percent": {"S 3p": 98, "the rest": 2}, "shares_of_the_lowest_empty_state_percent": {"Pr 5d": 57, "Dy 5d": 19, "S 3p": 8, "the rest": 16}}, "ground_state": {"method": "r²SCAN+rVV10", "program": "our DFT code", "energy_above_hull_meV_per_atom": 5, "magnetic_order_without_4f_moments": "none"}, "notes_on_the_results": {"notes": ["Part of Pr 5d lies far down, among the s bands, which pull its lower mark down to −10.4 eV, and can pull its centre too, which comes out at −2.51 eV, so neither is given as a value.", "Part of Dy 5d lies far down, among the s bands, which pull its lower mark down to −10.9 eV, and can pull its centre too, which comes out at −2.62 eV, so neither is given as a value.", "The highest energy at which K 3p holds most of the states is −12.45 eV, and the next band begins 0.85 eV above that."]}, "run_times": {"this_property": ["Our DFT code, r²SCAN+rVV10 single point with density of states (12 atoms, 100 k-points, 800-point k-mesh for the density of states): 26 s on 16 vCPUs (AMD EPYC)."]}}